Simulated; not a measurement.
{"formula": "Ga2SnBi", "space_group": "P2_1/m", "property": "orbital make-up of the electronic states", "method": {"name": "r²SCAN+rVV10, with Löwdin's projections of the states", "program": "our DFT code", "known_error": "In our tests on 61 crystals, our DFT code and VASP agreed within 0.05 eV on a centre and 1 point on a share nine times in ten, but another choice of orbitals often changes a share by 10 to 60% of itself, and typically moves a centre by 0.1 eV, or by 0.3 for an early metal's d and 0.7 for a metal's p."}, "notes": ["Our DFT code projects the states on free atoms' orbitals, made orthogonal by Löwdin's method, and our own script averages over energy, so counts and shares are approximate.", "A shell's centre is the mean energy of the middle 80% of its filled states, over all its element's atoms, and its marks are the means around their 10% and 90% points. Its count includes its share of the bonds, so a formally empty shell has one too.", "Energies are from the Fermi level, and states are counted down to −17 eV. A shell may have gaps between its marks, so its centre is a mean and needn't be a level. Weight in a distant band can pull a mark far out, and the centre too.", "Densities of states are of both spins, and are converged to about 5%, except beside narrow peaks and in dips. Those at the Fermi level are averaged over about 0.1 eV, so beside a steep edge they take in its tail.", "The rest of the states lies in shells that aren't named, such as most elements' outer s, or in no orbital, as between the atoms.", "These states are calculated without spin–orbit coupling, which would split Bi 6p and Sn 5p."], "caution": "The crystal's structure or ground state is in some doubt; see the notes after the results.", "structure": {"cell": {"a": 5.87, "b": 4.168, "c": 8.234, "beta": 98.58}, "sites": [["Ga", "2e", 0.2322, 0.25, 0.3508], ["Ga", "2e", 0.8178, 0.25, 0.4529], ["Sn", "2e", 0.4732, 0.25, 0.7406], ["Bi", "2e", 0.8364, 0.25, 0.0706]], "relaxed_in": "r²SCAN+rVV10", "starting_structure": "a calculated one from the Alexandria database"}, "values": {"filled_shells": {"Ga 4s": {"electrons_per_atom": 1.2, "centre_eV": -5.77, "lower_mark_eV": -10.0, "upper_mark_eV": -1.4}, "Ga 4p": {"electrons_per_atom": 1.9, "centre_eV": -4.19, "lower_mark_eV": null, "upper_mark_eV": -0.7}, "Sn 5s": {"electrons_per_atom": 1.5, "centre_eV": -6.67, "lower_mark_eV": -10.0, "upper_mark_eV": -1.9}, "Sn 5p": {"electrons_per_atom": 2.3, "centre_eV": -3.15, "lower_mark_eV": -8.6, "upper_mark_eV": -0.6}, "Bi 6s": {"electrons_per_atom": 1.8, "centre_eV": -10.78, "lower_mark_eV": -12.6, "upper_mark_eV": -4.9}, "Bi 6p": {"electrons_per_atom": 3.0, "centre_eV": -2.81, "lower_mark_eV": -7.1, "upper_mark_eV": -0.6}}, "states_at_the_fermi_level_per_eV_per_atom": 0.43, "mean_states_per_eV_per_atom_in_ranges_from_the_fermi_level": {"−1.5 to 0 eV": 0.44, "−0.3 to 0 eV": 0.42, "0 to 0.3 eV": 0.44, "0 to 1.5 eV": 0.45}, "shares_at_the_fermi_level_percent": {"Ga 4p": 31, "Bi 6p": 26, "Sn 5p": 23, "Ga 4s": 10, "Sn 5s": 5, "Bi 6s": 3, "the rest": 2}, "states_at_the_fermi_level_per_eV_per_atom_of_its_element": {"Ga 4s": 0.088, "Ga 4p": 0.26, "Sn 5s": 0.08, "Sn 5p": 0.39, "Bi 6s": 0.045, "Bi 6p": 0.44}}, "ground_state": {"method": "r²SCAN+rVV10", "program": "our DFT code", "energy_above_hull_meV_per_atom": 123, "magnetic_order": "none"}, "notes_on_the_results": {"notes": ["Part of Ga 4p lies far down, among the s bands, which pull its lower mark down to −9.6 eV, so that isn't given as a value.", "Within 1.5 eV of the Fermi level the density of states, per eV and atom and averaged over about 0.1 eV, is highest (0.50) at +1.45 eV. Within 1.5 eV of the Fermi level it is lowest (0.41) at −0.20 eV.", "The remaining notes are on the crystal's structure and ground state.", "The crystal's relaxation moved far from the starting structure.", "Started from a learned potential's guess instead, DFT relaxes the crystal into another form, with space group P2_1/m and 25.40 Å³ per atom, which is 56 meV per atom lower, and which the energy above the hull doesn't count."]}, "run_times": {"this_property": ["Our DFT code, r²SCAN+rVV10 single point with density of states (8 atoms, 270 k-points, 1,536-point k-mesh for the density of states): 37 s on 16 vCPUs (AMD EPYC)."]}}